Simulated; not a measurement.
{"molecule": "HfCp(NH2)", "what": "The cross section and rate for the ionisation of amido(cyclopentadienyl)hafnium by electrons, with its polarisability, in the gas", "formula": "C5H7HfN", "ligands": {"Cp": "cyclopentadienyl", "NH2": "amido"}, "about": "Each species is calculated as one molecule in vacuum, in its lowest form found. Molecules are chosen to fill series, and some have never been made.", "series": ["The ions of MCp(NH2), in the gas", "The ions of Hf(NH2)X, in the gas", "The ions of HfCpX, in the gas", "The ions of HfCpₙ(NH2), in the gas", "The ions of HfCp₂₋ₙ(NH2)ₙ, in the gas", "The ions of HfCp(NH2)ₙ, in the gas"], "method": {"structure": "The lowest form found of the neutral, a singlet, from starts that the learned potential OrbMol-v2 proposed. It was relaxed in ωB97X-D3(BJ), in PySCF.", "cross_section": "The binary-encounter-Bethe (BEB) model of Kim and Rudd (Phys. Rev. A 50, 3954), a formula with no fitted constant, on the binding and kinetic energies of Hartree–Fock orbitals from PySCF 2.15.1. Those are in def2-TZVP. The level with the largest share (95%) of the orbital that ωB97X-D3(BJ)'s ion lacks is moved to ωB97M-V's vertical ionisation energy, as is any that lies above that, and the others keep Hartree–Fock's energies, which are often too deep. The rates depend strongly on those levels, so they're rougher than the peak. It's the total over all the ions that a collision gives, but leaves out excitation followed by autoionisation. Orbitals of like energies are listed together. Atoms beyond Ne have that basis uncontracted, and SBKJC core potentials, after Huo and Kim (Chem. Phys. Lett. 319, 576). Ionisation from those cores is left out.", "on_G₀W₀'s_levels": "The same sum, on ωB97X-D3(BJ)'s orbitals in that basis, with their binding energies from PySCF's G₀W₀ (density-fitted, by analytic continuation), and with no level moved. Each estimates a band of the photoelectron spectrum, without spin–orbit coupling, though beyond about 20 eV a real band often breaks up into satellites. Levels that DFT puts deeper than 40 eV only keep DFT's energies, and are marked so. A level's make-up is Löwdin's, in the free atoms' orbitals. Each spin has levels of its own, which only roughly stand for the ion's multiplets.", "dipole_and_polarisability": "ωB97M-V without its VV10 term, in PySCF, with all electrons in x2c-TZVPPall and diffuse functions. The polarisability is the electronic part alone, from the dipole in small static fields."}, "checks_against_measurements": ["On 1 measured peak cross section of a transition metal's compound, BEB on Hartree–Fock's levels is off by 0.30 Å² (2.0%), but that is too few to judge. BEB on G₀W₀'s levels is off by 9.7%.", "The rates, and the cross sections away from the peak, aren't checked.", "On 23 measured first photoelectron bands of transition metals' compounds (mostly closed shells), G₀W₀ is off by a mean of 0.25 eV (2.6%) and at most 0.7 eV, which passes the limit of 5% that was set beforehand. Their deeper levels aren't checked.", "On 16 measured polarisabilities (of hydrides, halides, three metallocenes and OsO4), ωB97M-V is off by a mean of 0.31 Å³ (3.6%), which passes the limit of 6% that was set beforehand, as do its trends. It had no case like this one, so this counts as unchecked."], "doubts": ["Some of these results are doubtful; see the notes after them."], "vertical_ionisation_energy_eV": {"ωB97M-V": 6.29, "PBE0-D3(BJ)": 6.19, "r²SCAN-D4": 6.27, "B2GP-PLYP-D3(BJ)": 6.15, "CCSD(T)": 6.26}, "Hartree–Fock_orbitals_[binding_eV,kinetic_eV,electrons]": [[6.4, 22.1, 2, "moved to the ionisation energy"], [9.1, 29.0, 2], [9.3, 29.1, 2], [10.3, 35.8, 2], [13.4, 40.3, 2], [14.5, 36.7, 4], [15.1, 34.1, 4], [15.3, 27.9, 2], [16.6, 34.5, 2], [19.4, 25.9, 2], [20.2, 35.6, 4], [26.3, 41.3, 4], [29.1, 50.1, 2], [32.0, 38.5, 2], [43.5, 43.7, 3], [44.1, 42.7, 3], [80.4, 33.1, 2], [305.8, 435.9, 10], [421.8, 601.9, 2]], "BEB_cross_section_Å²": {"8 eV": 0.876, "10 eV": 2.07, "12 eV": 3.68, "15 eV": 5.83, "20 eV": 9.64, "30 eV": 14.8, "50 eV": 18.6, "70 eV": 19.2, "100 eV": 18.3, "200 eV": 14.3, "500 eV": 8.27, "1000 eV": 4.99}, "its_peak": {"eV": 67, "Å²": 19.2}, "BEB_rate_coefficient_for_Maxwellian_electrons_m³_per_s": {"kT = 2 eV": {"value": 2.5e-15, "with_the_methods'_highest_and_lowest_ionisation_energies": [2.5e-15, 2.7e-15]}, "kT = 3 eV": {"value": 1.1e-14, "with_the_methods'_highest_and_lowest_ionisation_energies": [1.1e-14, 1.2e-14]}, "kT = 5 eV": {"value": 4.5e-14, "with_the_methods'_highest_and_lowest_ionisation_energies": [4.5e-14, 4.6e-14]}, "kT = 10 eV": {"value": 1.7e-13, "with_the_methods'_highest_and_lowest_ionisation_energies": [1.7e-13, 1.7e-13]}}, "on_G₀W₀'s_levels": {"G₀W₀_levels_[binding_eV,kinetic_eV,electrons,make-up]": [[6.0, 20.7, 2, "48% Hf 6s, 48% Hf 5d"], [8.9, 34.4, 2, "52% C 2p, 46% N 2p"], [9.2, 30.2, 2, "87% C 2p"], [9.7, 33.8, 2, "40% N 2p, 37% C 2p"], [12.2, 42.9, 2, "60% N 2p"], [13.3, 37.2, 4, "78% C 2p"], [13.8, 27.1, 2, "75% C 2p"], [13.9, 35.1, 4, "70% C 2p, 27% H 1s"], [15.6, 35.3, 2, "64% N 2p, 32% H 1s"], [17.7, 26.3, 2, "56% C 2p, 30% H 1s"], [18.1, 36.5, 4, "49% C 2p, 25% C 2s"], [22.6, 42.1, 4, "54% C 2s, 29% C 2p"], [25.3, 50.9, 2, "60% N 2s, 29% H 1s"], [27.1, 39.1, 2, "62% C 2s, 23% C 2p"], [40.4, 43.3, 6, "98% Hf 5p", "DFT's"], [72.8, 33.7, 2, "98% Hf 5s", "DFT's"], [279.9, 435.4, 10, "99% C 1s", "DFT's"], [390.9, 601.4, 2, "100% N 1s", "DFT's"]], "BEB_cross_section_Å²": {"8 eV": 1.17, "10 eV": 2.53, "12 eV": 4.26, "15 eV": 6.93, "20 eV": 11.3, "30 eV": 17.0, "50 eV": 21.0, "70 eV": 21.4, "100 eV": 20.4, "200 eV": 15.7, "500 eV": 9.06, "1000 eV": 5.46}, "its_peak": {"eV": 65, "Å²": 21.5}, "BEB_rate_coefficient_for_Maxwellian_electrons_m³_per_s": {"kT = 2 eV": 3.1e-15, "kT = 3 eV": 1.3e-14, "kT = 5 eV": 5.3e-14, "kT = 10 eV": 1.9e-13}, "agreement": "Its first level, at 6.02 eV, is 3% below ωB97M-V's vertical ionisation energy without its spin–orbit shift. Its peak is 12% above that on Hartree–Fock's levels, and its rate at kT = 3 eV is 21% above theirs."}, "in_ωB97M-V": {"dipole_moment_D": 0.54, "mean_polarisability_Å³": 18.3}, "atoms_in_ωB97X-D3(BJ)_Å": "Hf 0.000 0.000 0.000; C -0.962 1.800 -1.506; C -0.981 2.343 -0.197; C -1.907 1.599 0.573; C -2.453 0.587 -0.253; C -1.870 0.713 -1.542; H -0.360 2.162 -2.340; H -0.395 3.193 0.153; H -2.152 1.771 1.621; H -3.203 -0.146 0.042; H -2.097 0.094 -2.410; N 1.478 -1.300 0.505; H 2.418 -1.045 0.784; H 1.414 -2.310 0.521", "notes_on_the_results": {"doubts": ["In ωB97M-V, HfCp(NH2) is a mixture of spins (⟨S²⟩ is 0.29, against 0.00 for a pure singlet), and no energy is corrected for that."]}, "run_times": ["ωB97X-D3(BJ) relaxations of a neutral species, with its vibrations, and its single points in four functionals and with spin–orbit coupling, and its ions at that structure, its Hartree–Fock orbitals and its dipole in small fields, in PySCF (14 atoms): 1,174 s on 8 vCPUs (AMD EPYC).", "ωB97X-D3(BJ) single points of a neutral and its cation, with the neutral's Hartree–Fock orbitals and G0W0 levels, in PySCF (14 atoms): 124 s on 8 vCPUs (AMD EPYC)."]}